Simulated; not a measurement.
{"formula": "Sr2Ag5Ga4", "space_group": "Fmmm", "property": "orbital make-up of the electronic states", "method": {"name": "r²SCAN, with Löwdin's projections of the states", "program": "our DFT code", "known_error": "In our tests on 61 crystals, our DFT code and VASP agreed within 0.05 eV on a centre and 1 point on a share nine times in ten, but another choice of orbitals often changes a share by 10 to 60% of itself, and typically moves a centre by 0.1 eV, or by 0.3 for an early metal's d and 0.7 for a metal's p."}, "notes": ["Our DFT code projects the states on free atoms' orbitals, made orthogonal by Löwdin's method, and our own script averages over energy, so counts and shares are approximate.", "A shell's centre is the mean energy of the middle 80% of its filled states, over all its element's atoms, and its marks are the means around their 10% and 90% points. Its count includes its share of the bonds, so a formally empty shell has one too.", "Energies are from the Fermi level, and states are counted down to −12 eV, or −17 for Ga 4s and Ga 4p. A shell may have gaps between its marks, so its centre is a mean and needn't be a level. Weight in a distant band can pull a mark far out, and the centre too.", "Densities of states are of both spins, and are converged to about 5%, except beside narrow peaks and in dips. Those at the Fermi level are averaged over about 0.1 eV, so beside a steep edge they take in its tail.", "The rest of the states lies in shells that aren't named, such as most elements' outer s, or in no orbital, as between the atoms. Most metals' empty p shells aren't projected on, so their neighbours' counts and shares take in part of that weight.", "The empty d shell of Sr is projected on for the shares, and not for the counts.", "The d shell of Sr is wide enough to take in part of the neighbours' states, so its weight at the Fermi level can be too high."], "values": {"filled_shells": {"Ag 4d": {"electrons_per_atom": 9.8, "centre_eV": -5.23, "lower_mark_eV": -6.3, "upper_mark_eV": -4.3}, "Ga 4s": {"electrons_per_atom": 1.4, "centre_eV": -6.37, "lower_mark_eV": -8.6, "upper_mark_eV": -1.6}, "Ga 4p": {"electrons_per_atom": 2.6, "centre_eV": -2.62, "lower_mark_eV": -6.2, "upper_mark_eV": -0.4}}, "states_at_the_fermi_level_per_eV_per_atom": 0.38, "mean_states_per_eV_per_atom_in_ranges_from_the_fermi_level": {"−1.5 to 0 eV": 0.39, "−0.3 to 0 eV": 0.42, "0 to 0.3 eV": 0.31, "0 to 1.5 eV": 0.39}, "shares_at_the_fermi_level_percent": {"Ga 4p": 49, "Sr 4d": 22, "Ag 4d": 7, "Ga 4s": 6, "the rest": 16}, "states_at_the_fermi_level_per_eV_per_atom_of_its_element": {"Sr 4d": 0.46, "Ag 4d": 0.056, "Ga 4s": 0.063, "Ga 4p": 0.51}}, "structure": {"cell": {"a": 6.001, "b": 9.907, "c": 16.109}, "sites": [["Sr", "8i", 0, 0, 0.3592], ["Ag", "4a", 0, 0, 0], ["Ag", "8e", 0.25, 0.25, 0], ["Ag", "8f", 0.25, 0.25, 0.25], ["Ga", "16m", 0, 0.147, 0.1317]], "relaxed_in": "r²SCAN", "starting_structure": "a calculated one from the Alexandria database"}, "ground_state": {"method": "r²SCAN", "program": "our DFT code", "energy_above_hull_meV_per_atom": 74, "magnetic_order": "none"}, "notes_on_the_results": {"notes": ["Within 1.5 eV of the Fermi level the density of states, per eV and atom and averaged over about 0.1 eV, is highest (0.56) at +0.85 eV. Within 1.5 eV of the Fermi level it is lowest (0.28) at +0.25 eV."]}, "run_times": {"this_property": ["Our DFT code, r²SCAN single point with density of states, 2 runs (11 atoms, 7×7×7 k-mesh, 14×14×14 k-mesh for the density of states): 36 to 51 s each on 16 vCPUs (AMD EPYC).", "Of these, the runs added for the analysis of the shells (methods run: r²SCAN) used 14 vCPU-minutes.", "Of these, the runs added for the analysis of the Fermi level (methods run: r²SCAN) used 9.6 vCPU-minutes.", "A calculation may also rest on runs that weren't added for it."]}}